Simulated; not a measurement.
{"title": "Selective deposition: the packing of a layer of CF₃C₂H₄SH [3,3,3-trifluoropropanethiol] on amorphous SiO₂ with 4.1 OH per nm²", "series": [{"series": "Selective deposition: a layer of CF₃C₂H₄SH [3,3,3-trifluoropropanethiol] on each surface", "what_changes": "the surface"}, {"series": "Selective deposition: a layer of each inhibitor on amorphous SiO₂ with 4.1 OH per nm²", "what_changes": "the inhibitor"}], "layer": "a layer of C₃H₄SF₃ from CF₃C₂H₄SH, held by S–Si bonds, in place of some of the face's OH", "equation": "CF₃C₂H₄SH + OH* → C₃H₄SF₃* + H₂O", "notation": "A star marks what is bound to the surface.", "method": {"slab": "The slab was cut from a glass that the learned potential PET-MAD-S 1.6 quenched from the melt, and that r²SCAN+rVV10 relaxed to zero stress. Its lower part is held, and the cut bonds there are capped with H or OH. That potential chose which silanols to condense, and annealed the top, and r²SCAN+rVV10 then chose among several forms. For this record DFT relaxed all but the 34 held atoms of the slab's 101 (Si₂₉H₁₂O₆₀), in a periodic cell of 12.05 by 12.04 Å at 91° (1.45 nm²) that is 30 Å high.", "dft": "Plane-wave PAW DFT, with a cutoff of 570 eV (around which the plane waves fade out), the Γ point alone, Gaussian smearing of 0.01 eV and a dipole correction. Each gas is one molecule in a box, at the same cutoff. Structures were converged on r²SCAN+rVV10's own forces, nearly always to 0.04 eV/Å, and to 0.1 unless a doubt says otherwise, by our optimiser, in which a learned potential only chooses the next point. Each energy is then a single point with a search for lower electronic states, magnetic ones included. The values in HSE06-D3(BJ), optB88-vdW, rev-vdW-DF2 and ωB97M-V are such single points on r²SCAN+rVV10's structures, and not those methods' own minima or saddles.", "form": "Its form is the product of a first reaction on the clean face: condensation of its S–H with the face's O–H group.", "search": "Molecules were added one at a time, from 477 starts in all, which the potential PET-MAD (PET-MAD-S 1.6, learned from r²SCAN without spin), with D3(BJ) added, relaxed and ranked. In that search each took the lowest site that was left, and the earlier ones kept theirs, though DFT may have preferred other sites at each coverage. The best were also annealed from 450 K with a second learned potential. At each listed coverage DFT took a few steps from the best few of each search, and relaxed the lowest. A lower packing may exist."}, "known_errors": ["This method's transition states missed our check against measurements: r²SCAN+rVV10 put 18 of 19, mostly of small molecules on silicon and metals, lower against the gas than experiments do, and was off by 0.38 eV on average (76% of their mean size, or 3.7 decades in a rate at 250 °C), and rev-vdW-DF2 by 0.30 eV (59%). A second check judged r²SCAN+rVV10's mean errors by pass marks that we fixed beforehand. Its measurements are mostly of small molecules, and its desorptions mostly of weakly bound ones, near 200 K. The 55 free-energy barriers to desorption from metals were 22% off, mostly too high, which passes, but is no better than guessing one value for all (rev-vdW-DF2 was 30% off, mostly too low, and misses). Without Au and Ag r²SCAN+rVV10's error is 32%, which would miss. The 31 on bare oxides and graphite were 18% off, which passes (rev-vdW-DF2 was 29% off, and misses). The 20 prefactors of desorption were 1.5 decades off, mostly too high, which only just passes, but is no better than guessing one value for all. The 16 free-energy barriers to a first reaction on metals were 26% off, mostly too low, which misses (rev-vdW-DF2 was 26% off, mostly too low, and misses). The 14 free-energy barriers to a layer's decomposition on metals were 51% off, mostly too high, which misses, and is no better than guessing one value for all (rev-vdW-DF2 was 50% off, and misses). The worst was four times too high, in a perfect layer that left its fragments no free site, and 3 more layers gave no value. The 10 chances that a precursor reacts at a collision were 4.2 decades off, too high in 8, which misses, and is no better than guessing one value for all (rev-vdW-DF2 was 4.0 decades off, too high in 8, and misses). About half of those references are our estimates from the dose that saturates a face, whereas the calculation is for its best site. The 12 chances that H₂ or CH₄ reacts at a collision with a metal were 1.6 decades off, too high in 12, which passes (rev-vdW-DF2 was 1.0 decades off, too high in 10, and passes). The 43 full layers' densities were 27% off, which misses. On metals the outcome was right for 42 of 43 molecules that react on heating, and 18 of 27 that leave whole, which misses. Another 5 of its slowest cases hadn't ended. No rate was checked for a precursor of Mo, Ru or Hf, on a native oxide, or for any precursor on a layer.", "Of 30 random early layers that were searched again, twice as hard and from another seed, 28 (nine on conductors) were compared in r²SCAN+rVV10, as the other two had since been given another form. The full layer's count changed in 10 (36%), by one molecule in seven and by two in three, so its density is rough. At the same coverage the mean energy of adding moved by 0.05 eV on average (4% of its mean size), either way. The first molecule's moved by over 0.1 eV in five, and by 0.69 eV (32%) at most.", "This is one patch of 1.5 nm² of one glass, whose sites differ from each other and from other patches'. It has strained small rings, and hollows about 5 Å deep.", "Every molecule takes one form, that of the first on the clean face, and counts only if it lies about as close to the face as that. Later reactions, such as further bonds to the face or cross-links, are left out, as are the barriers to adding each molecule. The cell holds a whole number of molecules, so the density comes in steps of 0.69 per nm². A real layer has disorder and gaps that so small a cell can't show.", "Energies are electronic ones, extrapolated to no smearing, with no zero-point, thermal or entropy terms and no spin–orbit coupling. They hold for this slab and coverage, and the slab's size wasn't varied for this case.", "These are calculated steps on ideal slabs, and no forecast of whether or where a film grows, even where the methods agree. A rule that we built on such steps called 22 of 50 published cases of selective deposition rightly (44%), where always saying “no selectivity” gets 25.", "The SiO₂ slab isn't in its lowest form. The values here count from the slab as it was prepared, unless they say otherwise."], "coverages": {"about": "An energy of adding is the equation's, for each molecule that was added since the row before, and is negative where that is favourable. Heights are those of each molecule's top atom above the clean face's four highest heavy atoms. The hidden share and the widest opening (a circle's diameter) are of the molecules' van der Waals spheres, seen from straight above. The spacing is the mean distance to the nearest molecule's foot. Charges are Bader's, for each molecule's largest fragment. All but the energies are r²SCAN+rVV10's.", "in_order": [{"molecules": 0, "per_nm2": 0.0, "protons_on_the_face": {"O–H": 6}, "dipole_e_Å": -0.49, "levels_from_the_vacuum_eV": {"highest_filled": -8.16, "lowest_empty": -1.93}}, {"molecules": 1, "per_nm2": 0.7, "energy_of_adding_eV": {"r²SCAN+rVV10": 0.26, "rev-vdW-DF2": 0.23, "optB88-vdW": 0.1, "HSE06-D3(BJ)": 0.14, "ωB97M-V": 0.24}, "bonds_to_the_face": {"S–Si": {"for_each_molecule": 1.0, "mean_Å": 2.1}}, "heights_Å": [1.8], "spacing_Å": 12.0, "hidden_share": 0.22, "widest_opening_Å": 9.3, "charge_e": -0.71, "protons_on_the_face": {"O–H": 5}, "dipole_e_Å": -0.62, "levels_from_the_vacuum_eV": {"highest_filled": -6.86, "lowest_empty": -2.06}}, {"molecules": 2, "per_nm2": 1.4, "bonds_to_the_face": {"S–Si": {"for_each_molecule": 1.0, "mean_Å": 2.11}}, "heights_Å": [1.9, 3.2], "spacing_Å": 6.9, "hidden_share": 0.42, "widest_opening_Å": 6.1, "charge_e": -0.7, "protons_on_the_face": {"O–H": 4}, "dipole_e_Å": -0.77, "levels_from_the_vacuum_eV": {"highest_filled": -6.92, "lowest_empty": -2.23}}, {"molecules": 3, "per_nm2": 2.1, "bonds_to_the_face": {"S–Si": {"for_each_molecule": 1.0, "mean_Å": 2.11}}, "heights_Å": [2.0, 3.1, 3.7], "spacing_Å": 4.4, "hidden_share": 0.59, "widest_opening_Å": 6.2, "charge_e": -0.7, "protons_on_the_face": {"O–H": 3}, "dipole_e_Å": -0.57, "levels_from_the_vacuum_eV": {"highest_filled": -6.72, "lowest_empty": -1.97}}, {"molecules": 4, "per_nm2": 2.8, "bonds_to_the_face": {"S–Si": {"for_each_molecule": 1.0, "mean_Å": 2.12}}, "heights_Å": [2.0, 3.2, 3.6, 3.9], "spacing_Å": 3.9, "hidden_share": 0.73, "widest_opening_Å": 3.5, "charge_e": -0.7, "protons_on_the_face": {"O–H": 2}, "dipole_e_Å": -0.59, "levels_from_the_vacuum_eV": {"highest_filled": -6.67, "lowest_empty": -2.0}}, {"molecules": 5, "per_nm2": 3.4, "is": "the full layer", "bonds_to_the_face": {"S–Si": {"for_each_molecule": 1.0, "mean_Å": 2.11}}, "heights_Å": [2.0, 3.3, 3.8, 4.4, 4.5], "spacing_Å": 3.6, "hidden_share": 0.9, "widest_opening_Å": 1.9, "charge_e": -0.7, "protons_on_the_face": {"O–H": 1}, "dipole_e_Å": -0.79, "levels_from_the_vacuum_eV": {"highest_filled": -6.66, "lowest_empty": -2.25}}, {"molecules": 6, "per_nm2": 4.1, "is": "one more than the full layer", "bonds_to_the_face": {"S–Si": {"for_each_molecule": 1.2, "mean_Å": 2.21}}, "heights_Å": [1.7, 3.8, 4.2, 4.2, 4.4, 5.2], "spacing_Å": 3.3, "hidden_share": 0.9, "widest_opening_Å": 2.3, "charge_e": -0.69, "dipole_e_Å": -1.16, "levels_from_the_vacuum_eV": {"highest_filled": -7.04, "lowest_empty": -2.69}}]}, "full_layer": {"criterion": "By our own criterion the layer is full once further molecules would each gain over 0.6 eV less than the first, on average. That includes 0.1 eV, as its first molecule lies deeper than in the separate calculation on the clean face. The rest is the least limit that we use.", "molecules": 5, "per_nm2": 3.4, "count_by_each_method_among_the_listed_coverages": {"r²SCAN+rVV10": 5, "rev-vdW-DF2": 5, "optB88-vdW": 5, "HSE06-D3(BJ)": 5, "ωB97M-V": 5}}, "values": [{"quantity": "the energy of adding the first molecule", "eV": {"r²SCAN+rVV10": 0.26, "rev-vdW-DF2": 0.23, "optB88-vdW": 0.1, "HSE06-D3(BJ)": 0.14, "ωB97M-V": 0.24}, "agreement": "The slab's 5 methods with dispersion agree on the sign, and span 0.16 eV, or 62% of r²SCAN+rVV10's value."}, {"quantity": "the mean energy of adding a molecule, up to the full layer", "eV": {"r²SCAN+rVV10": 0.42, "rev-vdW-DF2": 0.39, "optB88-vdW": 0.26, "HSE06-D3(BJ)": 0.31, "ωB97M-V": 0.38}, "agreement": "The slab's 5 methods with dispersion agree on the sign, and span 0.16 eV, or 38% of r²SCAN+rVV10's value."}], "structure": {"about": "The full layer as r²SCAN+rVV10 relaxed it, in Å, without the hydrogens on carbon. The vacuum lies along +z.", "cell_in_the_plane": [[12.05, 0.0], [-0.18, 12.04]], "molecules": ["F 14.47 -2.21 18.81; C 13.18 -1.97 18.47; F 12.70 -3.12 17.95; F 12.51 -1.75 19.61; C 13.08 -0.82 17.51; C 11.66 -0.61 16.99; S 11.62 1.00 16.12", "F 3.54 7.49 16.30; C 3.85 6.34 16.93; F 4.75 6.65 17.88; F 2.73 5.93 17.57; C 4.34 5.28 15.98; C 5.42 5.73 15.01; S 6.94 6.32 15.88", "F 8.83 5.33 20.00; C 10.10 5.47 19.60; F 10.51 6.70 19.93; F 10.84 4.60 20.33; C 10.24 5.21 18.12; C 11.69 5.36 17.66; S 11.93 4.79 15.93", "F 9.63 9.42 19.14; C 8.74 9.04 18.20; F 9.46 8.68 17.11; F 8.13 7.93 18.65; C 7.76 10.14 17.91; C 6.73 9.78 16.85; S 7.40 9.92 15.13", "F 3.30 0.90 19.20; C 4.63 0.78 19.02; F 5.21 0.97 20.21; F 4.86 -0.50 18.66; C 5.13 1.76 17.98; C 6.64 1.66 17.81; S 7.29 2.96 16.69"], "atoms_of_the_face_that_they_are_bonded_to": "Si 5.94 11.26 14.42; Si 10.34 0.68 14.47; Si 8.46 5.75 14.55; Si 7.41 1.87 14.88; Si 11.29 6.49 14.83"}, "notes_on_the_results": {"doubts": ["By r²SCAN+rVV10 this form wouldn't be taken up in 100 s at 100 Pa and then stay for a second, between 100 and 300 °C, so the layer may not form.", "At 200 °C, with the inhibitor at 100 Pa and what it gives off at 0.1 Pa, this layer's free energy is about 2.0 eV a cell above that of the clean face, by r²SCAN+rVV10 and a lone molecule's thermal terms. So it would fill only with more of the inhibitor, or less of that gas."]}, "run_times": ["search for a layer's packing with the learned potential PET-MAD and D3(BJ), 7 runs (112 to 178 atoms): 2 to 592 s each on 32 vCPUs (AMD EPYC).", "r²SCAN+rVV10 relaxation, with the learned potential PET-MAD choosing the steps, 3 runs (101 to 137 atoms): 21 to 148 s each on 16 vCPUs (AMD EPYC, Intel Xeon).", "r²SCAN+rVV10 single point, with a search for lower electronic states, 9 runs (101 to 155 atoms): 52 to 213 s each on 16 vCPUs (AMD EPYC, Intel Xeon).", "anneals by molecular dynamics, and relaxations with a learned potential, and not DFT, 6 runs (110 to 155 atoms): 37 to 168 s each on one shared H100.", "r²SCAN+rVV10 start of a relaxation, with the learned potential PET-MAD choosing the steps, 30 runs (110 to 155 atoms): 32 to 162 s each on 16 vCPUs (AMD EPYC, Intel Xeon).", "r²SCAN+rVV10 relaxation of a molecule in the DFT code, with the learned potential PET-MAD choosing the steps, 2 runs (3 to 12 atoms): 40 to 67 s each on 8 vCPUs (Intel Xeon).", "r²SCAN+rVV10 single point of a molecule in the DFT code, with a search for lower electronic states, 2 runs (3 to 12 atoms): 49 to 92 s each on 8 vCPUs (Intel Xeon).", "search for a layer's weakest molecule with the learned potential PET-MAD and D3(BJ) (156 atoms): 94 s on 16 vCPUs (Intel Xeon).", "rev-vdW-DF2 single point, with a search for lower electronic states, 8 runs (101 to 155 atoms): 34 to 292 s each on 16 vCPUs (AMD EPYC, Intel Xeon).", "optB88-vdW single point, with a search for lower electronic states, 8 runs (101 to 155 atoms): 37 to 135 s each on 16 vCPUs (AMD EPYC, Intel Xeon).", "HSE06-D3(BJ) single point, with a search for lower electronic states (101 atoms): 13 s on one H200.", "ωB97M-V single point, with a search for lower electronic states (101 atoms): 29 s on one H100.", "HSE06-D3(BJ) single point, with a search for lower electronic states, 7 runs (110 to 155 atoms): 216 to 1,055 s each on 16 vCPUs (AMD EPYC, Intel Xeon).", "ωB97M-V single point, with a search for lower electronic states, 7 runs (110 to 155 atoms): 616 to 1,725 s each on 16 vCPUs (AMD EPYC, Intel Xeon).", "rev-vdW-DF2 single point of a molecule in the DFT code, with a search for lower electronic states, 2 runs (3 to 12 atoms): 46 to 84 s each on 8 vCPUs (Intel Xeon).", "optB88-vdW single point of a molecule in the DFT code, with a search for lower electronic states, 2 runs (3 to 12 atoms): 32 to 73 s each on 8 vCPUs (Intel Xeon).", "HSE06-D3(BJ) single point of a molecule in the DFT code, with a search for lower electronic states, 2 runs (3 to 12 atoms): 31 to 96 s each on 8 vCPUs (Intel Xeon).", "ωB97M-V single point of a molecule in the DFT code, with a search for lower electronic states, 2 runs (3 to 12 atoms): 100 to 287 s each on 8 vCPUs (Intel Xeon)."]}